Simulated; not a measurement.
{"formula": "Sr6Si2NBr", "space_group": "Fm-3m", "property": "relaxed structure and formation energy", "method": {"name": "r²SCAN+rVV10", "program": "dft"}, "notes": ["A learned potential took the relaxation's first steps, and DFT finished it. No distortion of lower symmetry was looked for, except any that an order of spins or orbitals brings, so the crystal may be unstable against one.", "The hull is built from a list of measured and predicted phases of these elements, in the same method. Most of those were relaxed by a learned potential and then loosely by DFT, which in a few left the potential's cell as it was.", "Our list of phases has no other structure of this formula, so none was compared."], "caution": "Some of these results are doubtful; see the notes after them.", "structure": {"cell": {"a": 10.761}, "sites": [["Sr", "24e", 0.2305, 0, 0], ["Si", "8c", 0.25, 0.25, 0.25], ["N", "4a", 0, 0, 0], ["Br", "4b", 0.5, 0.5, 0.5]], "relaxed_in": "r²SCAN+rVV10", "before_relaxation": {"source": "a guess, made by putting other elements into a known structure and scaling its cell", "space_group": "Fm-3m", "cell": {"a": 10.793}, "sites": [["Sr", "24e", 0.2415, 0, 0], ["Si", "8c", 0.25, 0.25, 0.25], ["N", "4a", 0, 0, 0], ["Br", "4b", 0.5, 0.5, 0.5]]}}, "values": {"formation_energy_eV_per_atom": -0.69, "energy_above_hull_meV_per_atom": 224, "cohesive_energy_eV_per_atom": 3.45, "band_gap_eV": 0.3, "gap_is_direct": true, "least_direct_gap_eV": 0.3, "density_g_per_cm3": 3.6, "volume_Å3_per_atom": 31.15, "magnetic_order": "none", "dimensions_of_bonding": 3, "is_polar": false, "nearest_neighbours_Å": {"Sr–N": 2.48, "Sr–Br": 2.9, "Sr–Si": 3.81}, "neighbours": {"Sr": "1 N at 2.48 Å, 1 Br at 2.90 Å (N–Sr–Br 180°), 4 Sr at 3.51 Å and 4 Si at 3.81 Å", "Si": "12 Sr at 3.81 Å [cuboctahedron]", "N": "6 Sr at 2.48 Å [NSr₆ octahedron]", "Br": "6 Sr at 2.90 Å [BrSr₆ octahedron]"}, "lowest_mixture_of_other_formulas": [{"formula": "Sr2Si", "space_group": "Pnma", "share_of_atoms": 0.6, "formation_energy_eV_per_atom": -0.48, "structure_is_from": "the Materials Project"}, {"formula": "Sr2NBr", "space_group": "R-3m", "share_of_atoms": 0.4, "formation_energy_eV_per_atom": -1.564, "structure_is_from": "the Materials Project"}], "energy_above_that_mixture_meV_per_atom": 224}, "notes_on_the_results": {"notes": ["With a gap as narrow as this crystal's, r²SCAN+rVV10 can put the wrong valley lowest, as it does in Ge.", "The formation energy is relative to fcc Sr (ferromagnetic in r²SCAN+rVV10, unlike the real metal; the moments lower that metal by about 8 meV per Sr atom), diamond Si, N₂ molecules and solid Br₂.", "No moments survive from a start with parallel spins.", "The band gap is direct, at Γ.", "In r²SCAN+rVV10, a gap as narrow as this crystal's is often half the real one, or less."], "on_the_method": {"known_error": "On compounds with a large volume per atom in our tests, it missed measured formation enthalpies by 0.06 eV per atom and volumes by 1.7% on average. Its competing phases and elements may have used any of our builds. Put on one zero, their energies agreed within 0.13 meV per atom in nine of ten, but about one magnetic run in fifty ended in another state."}}, "run_times": {"relaxation_and_ground_state": ["The learned potential PET-MAD, first guess at the structure, which DFT may not use (10 atoms): 13 s on 4 vCPUs (AMD EPYC).", "r²SCAN+rVV10 single point, 3 runs (10 atoms): from 8 s (4×4×4 k-mesh, spin-polarised, light settings) to 15 s (3×3×3 k-mesh, spin-polarised) on 4 vCPUs (Intel Xeon), summing to 31 s.", "r²SCAN+rVV10 relaxation (10 atoms, 4×4×4 k-mesh, 5 steps): 27 s on 4 vCPUs (Intel Xeon).", "r²SCAN+rVV10 relaxation (10 atoms, 5×5×5 k-mesh, 2 steps): 4 s on 16 vCPUs (AMD EPYC).", "r²SCAN+rVV10 single point with band energies, 4 runs (10 atoms, 4×4×4 k-mesh): from 7 s (bands at 2 k-points) to 14 s (bands at 32 k-points) on 4 vCPUs (Intel Xeon), summing to 40 s.", "Together these used 8.5 vCPU-minutes."]}}